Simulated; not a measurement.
{"formula": "Zr3Sn2", "space_group": "P4/mbm", "property": "plasma frequency and Fermi velocity", "method": {"name": "r²SCAN", "program": "The DFT code and BoltzTraP2 26.3.1", "known_error": "In our tests on 28 metals, its plasma frequencies missed the measured ones by 13% in the median and were mostly too high, most of all in the magnets Fe and FeSn, at 1.7 and 2.6 times the measured."}, "notes": ["BoltzTraP2 interpolated the bands from 240 irreducible k-points. The sums over the Fermi surface are at 300 K, without spin–orbit coupling. The plasma frequency is Drude's, unscreened. All electrons are taken to have one mean free path λ, which isn't calculated. Correlations that make electrons heavier are left out."], "values": {"plasma_frequency_eV": 3.14, "rms_fermi_velocity_1e5_m_per_s": 3.32, "resistivity_times_mean_free_path_1e-16_ohm_m2": 17.2, "lowest_plasma_frequency_eV": 2.81, "highest_plasma_frequency_eV": 3.72, "resistivity_times_mean_free_path_along_best_axis_1e-16_ohm_m2": 12.2, "resistivity_times_mean_free_path_along_worst_axis_1e-16_ohm_m2": 21.7}, "structure": {"cell": {"a": 7.665, "c": 3.887}, "sites": [["Zr", "2a", 0, 0, 0], ["Zr", "4h", 0.1673, 0.6673, 0.5], ["Sn", "4g", 0.3653, 0.8653, 0]], "relaxed_in": "r²SCAN", "starting_structure": "a calculated one from the Alexandria database"}, "ground_state": {"method": "r²SCAN", "program": "dft", "energy_above_hull_meV_per_atom": 65, "magnetic_order": "none"}, "notes_on_the_results": {"notes": ["The plasma frequency is 2.81 eV in the ab plane and 3.72 along c, with a root mean square of 3.14. On their own k-mesh, these sums have 0.78 states per eV and atom at the Fermi level.", "The resistivity times λ is 21.7 × 10⁻¹⁶ Ω m² in the ab plane and 12.2 along c, with a harmonic mean of 17.2."]}, "run_times": {"this_property": ["r²SCAN single point with band energies (10 atoms, 192 k-points, bands at 48 k-points): 17 s on 4 vCPUs (AMD EPYC).", "r²SCAN single point with band energies, 4 runs (10 atoms, 192 k-points): from 11 s to 16 s (both of those: bands at 320 k-points) on 16 vCPUs (AMD EPYC), summing to 53 s.", "BoltzTraP2, band interpolation and Boltzmann transport, 3 runs (10 atoms, 7 bands): from 2 s (48 irreducible k-points) to 3 s (240 irreducible k-points) on 4 vCPUs (AMD EPYC), summing to 7 s.", "Together these used 16 vCPU-minutes."]}}